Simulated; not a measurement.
{"formula": "MoPd2Au2", "space_group": "P-3m1", "property": "Bader charges", "method": {"name": "r²SCAN, with Bader's analysis of the density", "program": "our DFT code", "known_error": "In our tests on over 100 crystals, our DFT code's and VASP's mean charges of an element differed by 0.01 e in the median, and by about 0.3 e at most, in perchlorates, where our DFT code's match a calculation with all the electrons."}, "notes": ["A Bader charge is not an oxidation state: in a salt it's usually smaller, and in an alloy it also counts how the atoms share the space.", "Our own script averages the atoms' charges, and gives any maximum of the density on a bond between two like atoms of a non-metal or metalloid to those atoms.", "Electrons between the atoms, as in an electride, count as an atom's unless the density has a maximum there.", "The values leave out spin–orbit coupling."], "values": {"mean_charges_e": {"Mo": 0.58, "Pd": -0.23, "Au": -0.07}, "mean_basin_volumes_Å3": {"Mo": 14.3, "Pd": 15.6, "Au": 17.5}}, "structure": {"cell": {"a": 2.806, "c": 11.805}, "sites": [["Mo", "1a", 0, 0, 0], ["Pd", "2d", "1/3", "2/3", 0.1859], ["Au", "2d", "1/3", "2/3", 0.6096]], "relaxed_in": "r²SCAN", "starting_structure": "a calculated one from the Alexandria database"}, "ground_state": {"method": "r²SCAN", "program": "our DFT code", "energy_above_hull_meV_per_atom": 71, "magnetic_order": "none"}, "run_times": {"this_property": ["Our DFT code, r²SCAN single point with Bader charges (5 atoms, 1,500 k-points): 24 s on 4 vCPUs (Intel Xeon)."]}}